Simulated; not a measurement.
{"step": "Me-amd* + HCOOH* → HMe-amd* + HCOO*", "abbreviations": {"HMe-amd": "N,N'-dimethylacetamidine, C4H10N2", "Me-amd": "N,N'-dimethylacetamidinate, C4H9N2"}, "face": "Ru(0001)", "about": "Part of a network of reactions for the thermal atomic layer deposition of Ru on itself. The slab was cut from the crystal at rev-vdW-DF2's lattice (a = 2.711, c = 4.276 Å), and is 6.4 Å thick, with its lowest 50% of atoms held. In rev-vdW-DF2's tests of this slab with Cl, CO and an adatom, a finer k-mesh than the energies' moved an energy of adsorption by up to 0.01 eV (0.5%), a wider cell (where the site was the same) by 0.01 eV (0.6%), and more held layers by 0.07 eV (3.3%), where the percentages are of those energies' mean size.", "method": "Plane-wave PAW DFT in our DFT code. rev-vdW-DF2 made the structures and vibrations, from starts that learned potentials proposed, and r²SCAN+rVV10, optB88-vdW and RPBE are single points on those structures. optB88-vdW is close kin to rev-vdW-DF2, so their agreement shows little, and RPBE has no dispersion, so it binds large fragments too weakly. A star marks what is adsorbed. Each fragment is alone in its cell on a clean face, where a film that grows is crowded and rough. Energies are electronic, with no zero-point energy unless they say so. The slab is Ru64, with its lowest 32 atoms held, in a cell of 1.02 nm² by 25 Å, with a dipole correction. Its k-mesh is 2×2 shifted for structures and 3×3 shifted for energies, which are extrapolated from a Gaussian smearing of 0.2 eV. Each energy had a search for lower electronic states. rev-vdW-DF2's also tested for a magnet, and the other methods have spin only where it found one. Wavenumbers are with the slab held still, so by the reduced mass the stretch of a bond to one of its atoms is too low, by up to about half where that atom is much the lighter. Reactants and products are each at their lowest found, and apart, from runs that aren't among those timed here. Atoms count as bonded within 1.22 times the sum of their covalent radii plus 0.1 Å, and hollows of different stacking aren't told apart.", "search": "The learned potential PET-MAD began 18 scans and 40 guesses with the bonds half made, and refined the lowest, which it also tried at 24 other places. Another learned potential climbed from 32 copies of the lowest tops. DFT tried 4 of the lowest paths, and a lower one may exist. Moves between sites and conformers are taken to be faster than the step. One calculator jumped between all these structures, which is the likely cause of any warning on its trajectory's energy.", "known_errors": ["Against 15 barriers of small molecules on Ru, Rh, Ir and NiAl, derived from measurements (three are those of functionals that match molecular beams, one of them RPBE), the mean absolute error was 0.41 eV (46% of the mean size) in rev-vdW-DF2, 0.50 (55%) in r²SCAN+rVV10, 0.35 (39%) in optB88-vdW and 0.16 (18%) in RPBE. On average rev-vdW-DF2 put the 7 from the gas 0.56 eV (77%) too low, the 5 splittings on the surface 0.29 eV (31%) too low and the 3 recombinations 0.28 eV (22%) too high. In rev-vdW-DF2, 29 differences between them of over 0.2 eV (0.87 on average) were 58% off, and 86% had the right sign. So rev-vdW-DF2 missed our pass mark (0.2 eV and 25%, with differences under 50% off and 85% right in sign). RPBE met it. Trends between faces are barely tested. No measured case had a halogen, a precursor or a large ligand, or was on Mo or a silicide.", "A random 162 steps were searched again on PET-MAD alone, about three times as hard and from another seed. In rev-vdW-DF2 its top was over 0.1 eV lower (about 14% of a typical barrier) in 24, and that much higher in 11. Only 10 of the lower ones were converged saddles that lead to the products, and those were at most 0.5 eV lower.", "As a test of the program alone, VASP made r²SCAN+rVV10 single points on the same structures for 1099 steps of smaller fragments without spin. Its barriers differed from our DFT code's by a mean 0.004 eV (0.6% of their mean size), and by at most 0.03."], "outcome": "The top is a saddle that was converged on DFT's forces, with a negative curvature along its mode. DFT relaxations from its two sides gave the structures before and after it. Those could stop at 0.05 eV/Å, so either may be a shelf and no true minimum.", "top_above_the_reactants_eV": {"rev-vdW-DF2": 0.2, "r²SCAN+rVV10": 0.08, "optB88-vdW": 0.26, "RPBE": 0.61, "range": "0.53 eV, 184% of their mean size (0.18 eV without RPBE)"}, "reaction_energy_eV": {"rev-vdW-DF2": -0.72, "r²SCAN+rVV10": -0.82, "optB88-vdW": -0.71, "RPBE": -0.43, "range": "0.39 eV, 58% of their mean size (0.11 eV without RPBE)", "signs": "agree"}, "rates": {"about": "By transition-state theory, at kT/h over the highest in free energy of the top and the two sides, with no tunnelling, diffusion or count of equivalent paths. Where two fragments meet, a constant is per site, and is to be multiplied by both coverages. The adsorbate's atoms vibrate harmonically on a rigid slab, with imaginary modes and those under 50 cm⁻¹ raised to that, which understates the entropy of what is loosely bound.", "°C": [200, 300, 400], "forward": {"rev-vdW-DF2_zero_point_change_to_the_top_eV": -0.11, "rev-vdW-DF2_prefactor_over_the_top_at_300_°C_per_s": "1.4e+11", "log10_rate_constant_per_s": {"rev-vdW-DF2": [10.2, 10.3, 10.4], "r²SCAN+rVV10": [11.5, 11.4, 11.4], "optB88-vdW": [9.6, 9.9, 10.1], "RPBE": [5.8, 6.7, 7.4], "range": [5.7, 4.7, 4.0], "range_without_RPBE": [1.9, 1.5, 1.3]}}, "backward": {"rev-vdW-DF2_zero_point_change_to_the_top_eV": -0.18, "rev-vdW-DF2_prefactor_over_the_top_at_300_°C_per_s": "6.3e+12", "log10_rate_constant_per_s": {"rev-vdW-DF2": [4.8, 6.2, 7.2], "r²SCAN+rVV10": [5.1, 6.4, 7.4], "optB88-vdW": [4.4, 5.9, 6.9], "RPBE": [3.6, 5.2, 6.4], "range": [1.5, 1.2, 1.0], "range_without_RPBE": [0.7, 0.5, 0.5]}}}, "in_rev-vdW-DF2": {"apart": {"Me-amd*": "N to 2 Ru; N to 1 Ru", "HCOOH*": "O to 1 Ru", "HMe-amd*": "N to 2 Ru; C to 1 Ru; N to 1 Ru", "HCOO*": "O to 1 Ru (×2)"}, "along_the_path": {"before": {"eV_against_the_top_on_the_structures_mesh": -0.03, "parting_O19–H20_Å": 1.03, "forming_N5–H20_Å": 1.7, "bonded": "N to 1 Ru (×2); O to 1 Ru (×2); C to 2 Ru"}, "top": {"eV_against_the_top_on_the_structures_mesh": 0.0, "parting_O19–H20_Å": 1.15, "forming_N5–H20_Å": 1.4, "bonded": "N to 1 Ru (×2); O to 1 Ru (×2); C to 2 Ru"}, "after": {"eV_against_the_top_on_the_structures_mesh": -0.27, "parting_O19–H20_Å": 1.73, "forming_N5–H20_Å": 1.06, "bonded": "N to 1 Ru (×2); O to 1 Ru (×2); C to 3 Ru; H to 1 Ru"}}, "at_the_top": {"bonds_to_the_slab_Å": {"N5–Ru(s)": [2.18], "N11–Ru(s)": [2.11], "O16–Ru(s)": [2.12], "C17–Ru(s)": [2.3, 2.37], "O19–Ru(s)": [2.18]}, "own_bonds_Å": {"C1–N5": 1.47, "N5–C6": 1.38, "C6–C7": 1.5, "C6–N11": 1.32, "N11–C12": 1.46, "O16–C17": 1.3, "C17–H18": 1.16, "C17–O19": 1.38, "O19–H20": 1.15}, "bader_charge_e": -0.84, "bader_charges_e": {"C1": 0.3, "N5": -1.07, "C6": 0.96, "C7": 0.01, "N11": -1.1, "C12": 0.31, "O16": -1.06, "C17": 1.06, "O19": -1.05}, "work_function_eV": {"clean": 5.3, "with_it": 3.88}, "d_band_centre_of_the_bonded_atoms_when_clean_eV": -1.46, "largest_move_of_a_slab_atom_Å": 0.08, "wavenumbers_cm-1": "684i 53 79 104 111 131 137 187 205 213 244 257 259 292 310 328 358 392 428 508 520 580 608 706 804 931 976 998 1016 1070 1080 1094 1096 1118 1126 1130 1223 1287 1339 1359 1369 1397 1405 1415 1417 1427 1438 1456 1529 1539 2353 2877 2899 2929 2947 2966 2972 2993 3024 3063", "structure_Å": "C1 0.00 0.00 2.94; H2 1.06 0.28 2.88; H3 -0.30 -0.08 4.00; H4 -0.12 -0.99 2.49; N5 -0.86 0.94 2.20; C6 -1.01 2.20 2.76; C7 -0.35 2.52 4.07; H8 -0.24 3.60 4.20; H9 -0.93 2.13 4.92; H10 0.65 2.07 4.12; N11 -1.78 3.08 2.14; C12 -2.20 4.27 2.89; H13 -1.44 5.07 2.84; H14 -2.42 4.03 3.94; H15 -3.12 4.66 2.42; O16 -2.36 -1.81 2.13; C17 -3.37 -1.07 1.82; H18 -4.43 -1.48 2.03; O19 -3.31 0.28 2.12; H20 -2.19 0.52 2.22; Ru(s) -0.69 0.78 0.04; Ru(s) -2.07 3.09 0.05; Ru(s) -2.06 -1.68 0.04; Ru(s) -4.83 -1.63 0.04; Ru(s) -3.48 0.76 0.00"}}, "run_times": ["a search for a fragment's poses with the learned potential PET-MAD (79 atoms): 188 s on 16 vCPUs (AMD EPYC).", "a search for a step's saddles with the learned potential PET-MAD (84 atoms): 2,358 s on 16 vCPUs (AMD EPYC).", "rev-vdW-DF2 search for a saddle and its ends in our DFT code, with the learned potential PET-MAD choosing the steps, 2 runs (84 atoms): 445 to 842 s each on 16 vCPUs (AMD EPYC).", "rev-vdW-DF2 relaxation of a slab in our DFT code (64 atoms): 29 s on 16 vCPUs (AMD EPYC).", "rev-vdW-DF2 single point on a slab in our DFT code, with a search for lower electronic states, 3 runs (64 to 84 atoms): 18 to 391 s each on 16 vCPUs (AMD EPYC).", "r²SCAN+rVV10 single point on a slab in our DFT code, with a search for lower electronic states, 2 runs (64 to 84 atoms): 115 to 264 s each on 16 vCPUs (AMD EPYC).", "optB88-vdW single point on a slab in our DFT code, with a search for lower electronic states, 2 runs (64 to 84 atoms): 35 to 101 s each on 16 vCPUs (AMD EPYC).", "RPBE single point on a slab in our DFT code, with a search for lower electronic states, 2 runs (64 to 84 atoms): 31 to 75 s each on 16 vCPUs (AMD EPYC).", "searches for saddles and their ends with a learned potential, and not DFT (84 atoms): 15 s on one shared H100.", "rev-vdW-DF2 force constants of an adsorbate by finite differences in our DFT code, 4 runs (84 atoms): 571 to 782 s each on 16 vCPUs (AMD EPYC)."]}